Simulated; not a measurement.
{"formula": "Ba2GeTe2Se2", "space_group": "P2_1/m", "property": "Bader charges", "method": {"name": "r²SCAN+rVV10, with Bader's analysis of the density", "program": "our DFT code", "known_error": "In our tests on over 100 crystals, our DFT code's and VASP's mean charges of an element differed by 0.01 e in the median, and by about 0.3 e at most, in perchlorates, where our DFT code's match a calculation with all the electrons."}, "notes": ["A Bader charge is not an oxidation state: in a salt it's usually smaller, and in an alloy it also counts how the atoms share the space.", "Our own script averages the atoms' charges, and gives any maximum of the density on a bond between two like atoms of a non-metal or metalloid to those atoms.", "The values leave out spin–orbit coupling.", "The remaining notes are on the crystal's structure and ground state.", "Without spin–orbit coupling, a narrow gap in r²SCAN+rVV10 of a compound of Sb, Te, Hg or Tl can be too wide as well as too narrow.", "With spin–orbit coupling a gap in r²SCAN+rVV10 is usually too narrow, so it needn't be nearer the real one than the gap without."], "structure": {"cell": {"a": 7.429, "b": 7.211, "c": 9.296, "beta": 108.36}, "sites": [["Ba", "2e", 0.219, 0.25, 0.0546], ["Ba", "2e", 0.2292, 0.25, 0.5568], ["Ge", "2e", 0.7856, 0.25, 0.1989], ["Te", "2e", 0.6062, 0.25, 0.3955], ["Te", "2e", 0.6144, 0.25, 0.9112], ["Se", "4f", 0.0039, 0.0041, 0.7458]], "relaxed_in": "r²SCAN+rVV10", "starting_structure": "a calculated one from the Materials Project"}, "values": {"mean_charges_e": {"Ba": 1.46, "Ge": 0.72, "Te": -0.83, "Se": -0.98}, "mean_basin_volumes_Å3": {"Ba": 28.1, "Ge": 16.9, "Te": 47.6, "Se": 34.0}}, "ground_state": {"method": "r²SCAN+rVV10", "program": "our DFT code", "energy_above_hull_meV_per_atom": 0, "magnetic_order": "none"}, "run_times": {"this_property": ["Our DFT code, r²SCAN+rVV10 single point with Bader charges (14 atoms, 90 k-points): 16 s on 16 vCPUs (AMD EPYC)."]}}